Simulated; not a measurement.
{"formula": "Ba4GeI4", "space_group": "C2/m", "property": "spin–orbit splittings at the band edges", "method": {"name": "r²SCAN with spin–orbit coupling", "program": "dft", "known_error": "In our tests on 11 semiconductors with no atom heavier than tellurium, r²SCAN's split-off energies were typically 5% under the measured ones (in Carrier and Wei, arXiv:cond-mat/0403409), while its gaps are usually too narrow, and its spin splittings have had only one test against measurement (Sakano et al., arXiv:1205.3005)."}, "notes": ["The bands, and so the gap, were made self-consistent with spin–orbit coupling, with no atom moved.", "The crystal has an inversion, which with time reversal keeps every level twofold, so no band's spins are split.", "Coordinates of k are in the reciprocal axes of the conventional cell."], "caution": "The crystal's structure or ground state is in some doubt; see the notes after the results.", "structure": {"cell": {"a": 16.605, "b": 4.936, "c": 11.666, "beta": 118.39}, "sites": [["Ba", "4i", 0.1804, 0, 0.2781], ["Ba", "4i", 0.4176, 0, 0.1007], ["Ge", "2a", 0, 0, 0], ["I", "4i", 0.202, 0, 0.8028], ["I", "4i", 0.3916, 0, 0.578]], "relaxed_in": "r²SCAN+rVV10", "starting_structure": "a calculated one from the Alexandria database"}, "values": {"r²SCAN_gap_without_the_coupling_eV": 0.51, "r²SCAN_gap_with_the_coupling_eV": 0.5, "valence_top_at": "Γ", "conduction_bottom_at": "zone-boundary point k = (1, 0, 0)", "valence_spin_splitting_meV": 0, "valence_spin_splitting_coefficient_α_eV_Å": 0, "conduction_spin_splitting_meV": 0, "conduction_spin_splitting_coefficient_α_eV_Å": 0}, "ground_state": {"method": "r²SCAN+rVV10", "program": "dft", "energy_above_hull_meV_per_atom": 18, "magnetic_order": "none"}, "notes_on_the_results": {"notes": ["Without the coupling, neither edge is a threefold level that lies clear of the other bands, so no split-off energy is given.", "The remaining notes are on the crystal's structure and ground state.", "In r²SCAN+rVV10, a gap as narrow as this crystal's is often half the real one, or less."]}, "run_times": {"this_property": ["r²SCAN single point, 2 runs (9 atoms): 13 s (24 k-points) and 30 s (108 k-points) on 4 vCPUs (Intel Xeon).", "r²SCAN single point with band energies (9 atoms, 54 k-points, bands at 106 k-points): 32 s on 16 vCPUs (Intel Xeon).", "r²SCAN single point with band energies (9 atoms, 54 k-points, bands at 10 k-points): 22 s on 4 vCPUs (Intel Xeon).", "r²SCAN+SOC single point with band energies (9 atoms, 48 k-points, with a search for the band edges over many further k-points): 48 s on 16 vCPUs (Intel Xeon).", "Together these used 26 vCPU-minutes."]}}